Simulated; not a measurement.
{"formula": "C15H14N2O", "space_group": "P-1", "property": "orbital make-up of the electronic states", "method": {"name": "r²SCAN+rVV10, with Löwdin's projections of the states", "program": "our DFT code", "known_error": "In our tests on 61 crystals, our DFT code and VASP agreed within 0.05 eV on a centre and 1 point on a share nine times in ten, but another choice of orbitals often changes a share by 10 to 60% of itself, and typically moves a centre by 0.1 eV, or by 0.3 for an early metal's d and 0.7 for a metal's p."}, "notes": ["Our DFT code projects the states on free atoms' orbitals, made orthogonal by Löwdin's method, and our own script averages over energy, so counts and shares are approximate.", "A shell's centre is the mean energy of the middle 80% of its filled states, over all its element's atoms, and its marks are the means around their 10% and 90% points. Its count includes its share of the bonds, so a formally empty shell has one too.", "Energies are from the valence-band top, and states are counted down to −12 eV. A shell may have gaps between its marks, so its centre is a mean and needn't be a level. Weight in a distant band can pull a mark far out, and the centre too.", "The shares of the highest filled and the lowest empty state are means over any states that are degenerate with them. Those within 0.3 eV can differ, since a flatter band nearby can outweigh that state.", "The rest of the states lies in shells that aren't named, such as most elements' outer s, or in no orbital, as between the atoms.", "The remaining notes are on the crystal's structure and ground state.", "In a crystal of molecules, the gap in r²SCAN+rVV10 was typically 35 to 45% narrower than by G₀W₀ in our tests."], "caution": "Some of these results are doubtful; see the notes after them.", "structure": {"cell": {"a": 6.233, "b": 8.533, "c": 11.063, "alpha": 87.14, "beta": 76.85, "gamma": 83}, "sites": [["C", "2i", 0.0228, 0.4398, 0.2162], ["C", "2i", 0.0216, 0.6439, 0.6521], ["C", "2i", 0.0362, 0.2442, 0.0507], ["C", "2i", 0.0522, 0.8171, 0.652], ["C", "2i", 0.0946, 0.1398, 0.6449], ["C", "2i", 0.1148, 0.911, 0.3345], ["C", "2i", 0.1347, 0.0715, 0.331], ["C", "2i", 0.1468, 0.3384, 0.1099], ["C", "2i", 0.1525, 0.1503, 0.9525], ["C", "2i", 0.2608, 0.8693, 0.6331], ["C", "2i", 0.2818, 0.0301, 0.6294], ["C", "2i", 0.3359, 0.4804, 0.6758], ["C", "2i", 0.3762, 0.3363, 0.0702], ["C", "2i", 0.3811, 0.1485, 0.9135], ["C", "2i", 0.4927, 0.2417, 0.9723], ["H", "2i", 0.0652, 0.0793, 0.9055], ["H", "2i", 0.1172, 0.5388, 0.222], ["H", "2i", 0.1165, 0.3688, 0.3911], ["H", "2i", 0.1115, 0.265, 0.6383], ["H", "2i", 0.1416, 0.755, 0.9173], ["H", "2i", 0.2603, 0.8246, 0.3238], ["H", "2i", 0.2312, 0.4242, 0.8598], ["H", "2i", 0.2973, 0.112, 0.3168], ["H", "2i", 0.3074, 0.5721, 0.503], ["H", "2i", 0.3296, 0.758, 0.06], ["H", "2i", 0.4084, 0.7843, 0.6173], ["H", "2i", 0.4447, 0.0704, 0.6116], ["H", "2i", 0.463, 0.4101, 0.1157], ["H", "2i", 0.4716, 0.0754, 0.8372], ["O", "2i", 0.4734, 0.5884, 0.347], ["N", "2i", 0.2035, 0.503, 0.7921], ["N", "2i", 0.2213, 0.5464, 0.5912]], "relaxed_in": "r²SCAN+rVV10", "starting_structure": "a measured one from the Crystallography Open Database"}, "values": {"filled_shells": {"C 2p": {"electrons_per_atom": 2.8, "centre_eV": -4.4, "lower_mark_eV": -9.0, "upper_mark_eV": -0.7}, "H 1s": {"electrons_per_atom": 0.7, "centre_eV": -5.54, "lower_mark_eV": -9.8, "upper_mark_eV": -2.5}, "O 2p": {"electrons_per_atom": 4.7, "centre_eV": -2.79, "lower_mark_eV": -6.5, "upper_mark_eV": -0.7}, "N 2p": {"electrons_per_atom": 3.9, "centre_eV": -4.86, "lower_mark_eV": -10.2, "upper_mark_eV": -0.3}}, "shares_within_0.3_eV_of_the_valence_band_top_percent": {"C 2p": 62, "N 2p": 28, "H 1s": 4, "O 2p": 3, "the rest": 2}, "shares_within_0.3_eV_of_the_conduction_band_bottom_percent": {"C 2p": 90, "H 1s": 1, "N 2p": 1, "the rest": 8}, "shares_of_the_highest_filled_state_percent": {"C 2p": 77, "N 2p": 18, "H 1s": 3, "O 2p": 1, "the rest": 2}, "shares_of_the_lowest_empty_state_percent": {"C 2p": 89, "H 1s": 1, "the rest": 9}}, "ground_state": {"method": "r²SCAN+rVV10", "program": "our DFT code", "energy_above_hull_meV_per_atom": 150, "magnetic_order": "none"}, "notes_on_the_results": {"notes": ["What a shell has below the lowest energy that is counted, as in the 2s bands of N, O and F, is left out, so its count can be short. That limit may run through a band here, so the marks and centres of N 2p may depend on it."]}, "run_times": {"this_property": ["Our DFT code, r²SCAN+rVV10 single point with density of states (64 atoms, 36 k-points, 378-point k-mesh for the density of states): 2.0 min on 16 vCPUs (AMD EPYC)."]}}